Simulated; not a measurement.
{"formula": "Hf2CrCo3", "space_group": "R-3m", "property": "plasma frequency and Fermi velocity", "method": {"name": "r²SCAN", "program": "The DFT code and BoltzTraP2 26.3.1", "known_error": "In our tests on 28 metals, its plasma frequencies missed the measured ones by 13% in the median and were mostly too high, most of all in the magnets Fe and FeSn, at 1.7 and 2.6 times the measured."}, "notes": ["BoltzTraP2 interpolated the bands from 231 irreducible k-points. The sums over the Fermi surface are at 300 K, without spin–orbit coupling. The plasma frequency is Drude's, unscreened. All electrons are taken to have one mean free path λ, which isn't calculated. Correlations that make electrons heavier are left out.", "These are the figures of the magnetic order that is given, and can change much with that order.", "The remaining notes are on the crystal's structure and ground state.", "r²SCAN puts the magnetic metals Cr, Fe and Co too low in energy beside many of their compounds, so one that has been made can seem unstable, most of all where that element is among its competing phases.", "r²SCAN can give a metal moments that are too large, or that the real one lacks, and can choose the wrong order."], "values": {"plasma_frequency_eV": 3.39, "rms_fermi_velocity_1e5_m_per_s": 2.76, "resistivity_times_mean_free_path_1e-16_ohm_m2": 12.6, "lowest_plasma_frequency_eV": 3.38, "highest_plasma_frequency_eV": 3.41, "resistivity_times_mean_free_path_along_best_axis_1e-16_ohm_m2": 12.2, "resistivity_times_mean_free_path_along_worst_axis_1e-16_ohm_m2": 12.8, "spin_polarisation_of_current_percent": 27}, "structure": {"cell": {"a": 4.935, "c": 12.093}, "sites": [["Hf", "6c", 0, 0, 0.375], ["Cr", "3a", 0, 0, 0], ["Co", "9d", 0.5, 0, 0.5]], "relaxed_in": "r²SCAN", "starting_structure": "a calculated one, made by putting other elements into a structure from the Materials Project or the Crystallography Open Database and relaxing it with the learned potential PET-OMat"}, "ground_state": {"method": "r²SCAN", "program": "dft", "energy_above_hull_meV_per_atom": 121, "magnetic_order": "ferromagnetic"}, "notes_on_the_results": {"notes": ["The plasma frequency is 3.38 eV in the ab plane and 3.41 along c, with a root mean square of 3.39.", "The resistivity times λ is 12.8 × 10⁻¹⁶ Ω m² in the ab plane and 12.2 along c, with a harmonic mean of 12.6.", "The mean plasma frequency is 2.70 eV for the majority spin and 2.04 eV for the minority spin, which add in squares. In these sums the two spins have 0.45 and 0.37 states per eV and atom, with root-mean-square velocities of 2.96 and 2.48 × 10⁵ m/s. With one relaxation time, the current's spin polarisation is 27%, in favour of the majority spin."]}, "run_times": {"this_property": ["r²SCAN single point with band energies, 3 runs (6 atoms, 1,024 k-points, spin-polarised): from 12 s (bands at 111 k-points) to 19 s (bands at 320 k-points) on 16 vCPUs (AMD EPYC), summing to 46 s.", "BoltzTraP2, band interpolation and Boltzmann transport, 2 runs (6 atoms, 13 bands): 6 s (111 irreducible k-points) and 6 s (231 irreducible k-points) on 4 vCPUs (AMD EPYC).", "Together these used 13 vCPU-minutes."]}}